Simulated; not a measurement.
{"formula": "HfB2", "space_group": "P6/mmm", "property": "electron–phonon coupling and superconductivity", "method": {"name": "Harmonic phonons and their coupling to the electrons by linear response in PBEsol, with spin–orbit coupling, and then the isotropic Eliashberg equations, with an assumed μ* of 0.13, the conventional value (arXiv:cond-mat/9604124), which we take at the phonons' root mean square energy", "program": "dft", "known_error": "In our tests on 11 heavy superconductors it gave 0.4 to 3.4 times the measured transition temperatures, and typically 0.8 times."}, "notes": ["The mesh of phonons stands for a supercell 13 Å wide. The electrons' smearing of 0.4 eV, with which the phonons were calculated, can hide a weak charge-density wave. For the sums over the Fermi surface, the phonons and their coupling were interpolated onto a much denser mesh.", "A transition temperature of zero means that none was found down to 0.1 K.", "It's in PBEsol since the DFT code's linear response in r²SCAN doesn't take spin–orbit coupling."], "caution": "Some of these results are doubtful; see the notes after them.", "structure": {"cell": {"a": 3.136, "c": 3.479}, "sites": [["Hf", "1a", 0, 0, 0], ["B", "2d", "1/3", "2/3", 0.5]], "relaxed_in": "r²SCAN", "starting_structure": "a measured one from the Crystallography Open Database"}, "values": {"electron_phonon_coupling_lambda": 0.12, "lambda_by_the_element_that_moves": {"Hf": 0.06, "B": 0.06}, "three_lowest_branches_share_of_lambda_percent": 51, "most_strongly_coupled_share_of_the_zone_that_gives_half_of_lambda_percent": 31, "superconducting_temperature_K": 0.0, "superconducting_temperature_at_other_mu_star_K": {"0.10": 0, "0.16": 0}, "superconducting_temperature_anisotropic_K": 0.0, "sommerfeld_coefficient_with_phonon_enhancement_mJ_per_K2_per_mol_of_formula_units": 0.7, "states_of_both_spins_at_fermi_level_per_eV_per_atom": 0.09, "plasma_energy_eV": 4.5, "root_mean_square_fermi_speed_1e6_m_per_s": 0.93, "coupling_weighted_logarithmic_mean_phonon_energy_meV": 40, "coupling_weighted_root_mean_square_phonon_energy_meV": 57, "lambda_times_mean_square_phonon_energy_meV2": 410, "phonon_energy_below_which_half_of_lambda_lies_meV": 25, "highest_phonon_energy_meV": 100}, "measured": ["Measured: Sommerfeld coefficient 0.333 mJ/(K²·mol of atoms)."], "ground_state": {"method": "r²SCAN", "program": "dft", "energy_above_hull_meV_per_atom": 0, "magnetic_order": "none"}, "notes_on_the_results": {"notes": ["The values aren't for the structure given, but for the one to which it relaxes again in PBEsol without spin–orbit coupling, where its volume is 1.5% smaller.", "With an eighth of the points on the mesh for the Fermi surface, λ comes out 17% lower. That is usually mostly the coarser mesh's own error, and no error bar. The full mesh's density of states is within 3% of the converged one. The phonons' own mesh wasn't refined."]}, "run_times": {"this_property": ["PBEsol single point (3 atoms, 448 k-points): 5 s on 4 vCPUs (AMD EPYC).", "PBEsol relaxation, 2 runs (3 atoms, 5 steps): 6 s (1,584 k-points) and 11 s (8,379 k-points) on 4 vCPUs (AMD EPYC).", "PBEsol+SOC DFPT electron–phonon coupling with its ground state, Boltzmann resistivity and Eliashberg equations (3 atoms, 12×12×12 k-mesh, 4×4×4 q-mesh, 32×32×32 fine k- and q-mesh): 49 min on 60 vCPUs (Intel Xeon).", "Together these used 49 vCPU-hours."]}}